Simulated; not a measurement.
{"film": "amorphous InGaZnO₄ of low density (5.53 g/cm³)", "defect": "one H in an oxygen vacancy", "method": "Plane-wave PAW DFT in VASP 6.6.1, with the potentials In_d, Ga_d_GW, Zn, O and H, at 450 eV, in a periodic amorphous cell of about 72 metal atoms, made self-consistent at the one k-point (¼, ¼, ¼). Each run begins with a rough one in PBEsol, which in a charged cell gives a BRMIX warning, as it starts from neutral atoms. Every run is a single point at a structure that r²SCAN relaxed in our DFT code, in a cell that a learned potential had quenched. A defect's structure is a minimum from a search about one site. It needn't be the lowest there, nor its charge the stable one. The cell has one defect for about 100 O, and a uniform background cancels any charge. Its O are matched to the perfect film's by the least movement, which also names any vacant site, and a distance from the defect is from the nearest of that site and its H. r²SCAN and LAK are meta-GGAs, and HSE06 is a screened hybrid. A shift is a core electron's binding energy, as XPS sees it, less its element's mean in the perfect cell. An initial-state shift has no hole, and is that of the depth of r²SCAN's 1s level, for the metals too. A shift with the hole comes from the cost in total energy of taking an electron from one atom's O 1s, In 3d, Ga 2p or Zn 2p shell and out of the cell, while the valence electrons relax, without spin, and the atoms and the other core electrons are held. That cost less the 1s level's depth is set against its mean over eight O, or two atoms of that metal, drawn at random from the perfect cell, and the difference is added to the initial-state shift. A defect's cell is aligned with the perfect one on the levels of the half of the atoms that lie furthest from the defect. The atoms described are any hydroxyl's O, the nearest metal to any H on metal and, where electrons are trapped, the nearby metal or pair of metals whose spheres gain most s electrons in r²SCAN. Beside an H, those must also match the metals that hold the electrons in our DFT code. If that leaves no O or no metal, the most changed one is added, which is that within 4 Å whose 1s level the defect moves most, up or down. In, Ga and Zn count as bonded to O within 2.65, 2.35 and 2.5 Å, and to H within 2.45, 2.2 and 2.25, and H to O within 1.3.", "film's_making": "The film is modelled by 8 cubic, periodic and stoichiometric cells of 168 atoms, with no surface and no hydrogen of their own. A learned potential cooled each from a melt, at 10 K/ps from 1,900 to 700 K, in a swollen box that it then released, which left it less dense, with wider voids. r²SCAN relaxed the cells to zero pressure, though a cube keeps a shear stress of about 1 GPa, and aged them: it put a vacancy (neutral, and +2) or a proton at each O, or a hydride beside each metal atom, relaxed, undid that and relaxed again, and kept any form that was over 0.04 eV lower with no O–O or metal–metal bond. A wider search can still find lower ones. A sputtered or ALD film isn't made so, and its structure may differ.", "known_errors": "An initial-state shift can have the wrong sign beside a defect: in our first 450 or so defects, r²SCAN's hole added 0.4 to 1.0 eV at a hydroxyl, and took 0.3 to 1.0 eV from a metal with trapped electrons, 0.2 ± 0.1 from a hydride's metal and 0.1 ± 0.2 from an O beside a vacancy. Beside a charged defect that was alone, with no free carriers, the shifts would be roughly 0.2 eV higher for each positive charge and lower for each negative one, which can be 100% of them, and that isn't added. The few drawn atoms leave the zero of the shifts with a hole unsure by about 0.04 eV, or 8% of a shift of 0.5 eV. In five defects' cells, a cutoff of 600 eV or four k-points moved r²SCAN's shifts by at most 0.01 eV, or 2% of their mean size. Between gases, such shifts were within about 5% of those of PySCF with all electrons, though each metal had only two or three gases. No larger cell was tried, and no second code has repeated a film.", "lab_check": "Against hydroxyls' measured O 1s shifts in eight crystalline hydroxides and oxyhydroxides, r²SCAN's were 14% (0.16 eV) off on average, mostly too small, which passes our bar of 25%. LAK's and HSE06's were 12% off. In amorphous InGaZnO₄, ZnGa₂O₄ and ZnAl₂O₄, seven separations of O 1s from a metal's line, less the same in that metal's own oxide, were 92% (0.23 eV) off in r²SCAN, which misses that bar, though the sources themselves scatter by 0.1 to 0.3 eV. The shifts of metal–metal bonds in GaSe and InSe had the right sign and were 33% too small, but are too few for a test. No shift at a vacancy or a hydride was checked.", "series": "XPS shifts: single H atoms in oxygen vacancies in amorphous InGaZnO₄ of low density (5.53 g/cm³)", "cell": {"name": "cell 1, site 145", "atoms_with_no_defect": "In24 Ga24 Zn24 O96", "side_Å": 13.11, "film's_density_g/cm³": 5.53}, "charge": "+1", "hydrogen_is": "H on metal", "metals_about_the_vacant_site_in_the_perfect_film": "In3Ga", "atoms_within_4_Å_of_the_defect_or_described_below,_by_their_numbers_in_this_cell,_xyz_in_Å": "the vacant site: 0.44 -0.51 0.04; H 167: 0.00 0.00 0.00; Ga 28: -0.86 -0.53 -1.34; In 13: 0.97 1.69 -0.57; O 99: 2.14 0.81 1.03; O 91: -1.47 -1.92 -0.16; In 8: 2.77 -1.14 0.03; O 147: -0.41 1.28 -2.15; In 3: -0.19 -2.67 1.23; O 121: 2.37 0.27 -1.65; O 80: 1.85 -2.67 1.14; O 162: 0.14 -1.50 -2.61; O 84: -0.24 -1.26 2.82; In 18: 1.20 0.32 2.85; O 106: -0.78 2.95 0.06; O 101: -2.54 -0.26 -2.06; In 22: -1.82 2.23 1.82; Zn 51: -3.09 -1.30 0.70; O 158: -0.10 1.87 2.88; O 105: -2.99 0.45 1.71; Zn 48: 2.12 -1.23 -2.93; O 90: 3.16 -2.45 -1.61; Zn 64: 0.74 1.18 -3.69", "atoms": [{"line": "O 1s of atom 80", "is": "the most changed O within 4 Å", "neighbours_(and_how_many_O_each_metal_has)": "Zn at 2.03 Å (4 O), In at 2.05 Å (4 O), In at 2.10 Å (5 O)", "from_the_defect_Å": 2.81, "in_the_perfect_film": "Zn at 1.97 Å (4 O), In at 2.07 Å (5 O), In at 2.15 Å (6 O)", "moved_from_there_Å": 0.1, "initial-state_shift_in_r²SCAN_eV": 0.38, "of_which_the_change_from_the_perfect_film_eV": 0.53, "shift_with_the_hole_eV": {"r²SCAN": 0.27, "LAK": 0.29, "HSE06": 0.32}}, {"line": "Ga 2p of atom 28", "is": "the nearest metal to an H on metal", "neighbours": "O at 1.85, 1.89, 1.92 and 2.04 Å; H at 1.68 Å; nearest metal In at 2.98 Å", "from_the_defect_Å": 1.68, "in_the_perfect_film": "O at 1.87, 1.89, 1.90, 1.94 and 2.06 Å; nearest metal In at 3.04 Å", "moved_from_there_Å": 0.15, "initial-state_shift_in_r²SCAN_eV": 0.01, "of_which_the_change_from_the_perfect_film_eV": 0.37, "shift_with_the_hole_eV": {"r²SCAN": -0.21, "LAK": -0.16, "HSE06": -0.21}}], "other_atoms_within_4_Å": {"columns": "the atom (and its neighbours), its distance from the defect in Å, its initial-state shift in r²SCAN, and the change in that from the perfect film, in eV", "rows": ["In 13 (5 O and 1 H, was 6 O) 2.03 0.26 0.34", "O 99 (In3Zn) 2.37 0.28 0.51", "O 91 (InGaZn) 2.38 -0.03 0.36", "In 8 (5 O, was 6 O) 2.42 0.31 0.27", "O 147 (In2GaZn2, was InGaZn2) 2.54 -0.15 0.07", "In 3 (4 O, was 5 O) 2.55 0.57 0.43", "O 121 (In2Zn2) 2.68 0.15 0.34", "O 162 (Ga2Zn) 2.84 0.32 0.16", "O 84 (In3Zn) 2.96 0.58 0.17", "In 18 (5 O) 3.02 -0.15 0.13", "O 106 (In3Zn) 3.05 0.36 0.05", "O 101 (InGaZn) 3.28 -0.26 0.16", "In 22 (5 O) 3.40 -0.16 0.05", "Zn 51 (4 O) 3.42 -0.04 0.04", "O 158 (In2Zn) 3.43 -0.49 0.09", "O 105 (In2GaZn) 3.48 0.29 -0.04", "Zn 48 (4 O) 3.49 0.02 0.07", "O 90 (InGaZn) 3.73 -0.01 0.12", "Zn 64 (4 O) 3.95 -0.07 0.09"]}, "initial-state_shifts_in_r²SCAN_of_the_cell's_95_O": {"mean_change_from_the_perfect_film_of_the_12_within_4_Å_eV": 0.21, "greatest_eV": {"here": 1.2, "at_the_same_sites_in_the_perfect_film": 1.17}, "number_over_+0.8_eV": {"here": 1, "at_the_same_sites_in_the_perfect_film": 2}}, "rough_addition_to_the_shifts_beside_the_defect_if_it_were_alone,_with_no_background_or_free_carriers,_as_a_point_charge_in_the_film's_calculated_static_permittivity_eV": 0.23, "mean_seconds_for_one_hole_on_16_vCPUs,_with_the_last_two_starting_from_r²SCAN's_orbitals": {"the start in PBEsol": 290, "r²SCAN": 555, "LAK": 664, "HSE06": 2999}, "run_times": ["r²SCAN ground state, with core levels and field gradients, in VASP, 2 runs (168 atoms): 722 to 1,008 s each on 16 vCPUs (AMD EPYC, Intel Xeon).", "single points with a core hole in r²SCAN, then LAK, then HSE06, in VASP, 2 runs (168 atoms): 4,088 to 4,932 s each on 16 vCPUs (AMD EPYC).", "LAK ground state, with core levels and field gradients, in VASP (168 atoms): 1,012 s on 16 vCPUs (Intel Xeon).", "HSE06 ground state, with core levels and field gradients, in VASP (168 atoms): 3,353 s on 16 vCPUs (AMD EPYC)."]}